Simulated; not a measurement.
{"formula": "Ba2PO3N", "space_group": "Pnma", "property": "phonon spectrum", "method": {"name": "harmonic phonons by finite displacements in r²SCAN", "program": "The DFT code for the forces and phonopy 4.13 for the interpolation, with our own scripts for the force constants and sums", "known_error": "In our tests of r²SCAN on insulators without moments, the highest optical frequency at Γ, without any longitudinal shift, was typically 1.3% from the measured one (91 crystals) and the entropy at 298 K 1.2% (62), with nine in ten within about 6 and 4%, but one soft polar mode was 30% too low."}, "notes": ["The force constants are from frozen waves at 8 distinct wavevectors, on a superlattice that is at least 11 Å across.", "The LO–TO splitting is from Born charges and ε∞ found by perturbation theory with r²SCAN.", "The optical frequencies at Γ are without the shift of the longitudinal modes.", "The sums over the modes are given whether or not the crystal survives to each temperature, and leave out anharmonicity and thermal expansion.", "An instability between the calculated wavevectors could be missed, as could a weak one to a uniform strain.", "The Debye temperature is that of a Debye spectrum with the same mean frequency, and can lie far from the usual one, which rests on the sound waves.", "The dispersion's lines are in the reciprocal axes of the conventional cell, and run from Γ up to the wave that doubles the primitive cell. A point with * is interpolated, which is least sure for the lowest branches, and can make a real mode imaginary. At ζ = 0 the longitudinal modes have their shift for that direction.", "Wavevectors q are in the reciprocal axes of the conventional cell.", "The remaining notes are on the crystal's structure and ground state.", "The gap in r²SCAN is typically 20 to 30% too narrow, by our tests."], "structure": {"cell": {"a": 7.567, "b": 5.771, "c": 10.287}, "sites": [["Ba", "4c", -0.0025, 0.25, 0.1956], ["Ba", "4c", 0.3413, 0.25, 0.9147], ["P", "4c", 0.2704, 0.25, 0.5778], ["O", "4c", 0.4785, 0.25, 0.5825], ["O", "8d", 0.2107, 0.0323, 0.6601], ["N", "4c", 0.1835, 0.25, 0.438]], "relaxed_in": "r²SCAN", "starting_structure": "a calculated one from the Open Quantum Materials Database"}, "values": {"has_imaginary_modes": false, "highest_frequency_cm-1": 1110, "optical_frequencies_at_gamma_cm-1": [55, 62, 66, 67, 71, 74, 78, 79, 86, 87, 88, 93, 94, 97, 102, 103, 104, 104, 107, 111, 123, 123, 128, 136, 141, 143, 146, 156, 156, 160, 162, 168, 168, 173, 176, 178, 179, 187, 188, 191, 194, 204, 208, 234, 235, 398, 402, 402, 409, 414, 415, 415, 427, 545, 547, 548, 550, 552, 552, 554, 554, 563, 564, 571, 584, 880, 880, 882, 887, 890, 891, 893, 893, 906, 908, 915, 936, 1040, 1041, 1049, 1098], "highest_longitudinal_frequency_at_gamma_cm-1": 1110, "frequencies_at_zone_boundary_cm-1": {"q = (0, 0, 1/2)": [35, 35, 43, 43, 66, 66, 71, 71, 77, 77, 88, 88, 88, 88, 94, 94, 100, 100, 104, 104, 109, 109, 112, 112, 119, 119, 141, 141, 145, 145, 163, 163, 166, 166, 168, 168, 176, 176, 181, 181, 185, 185, 199, 199, 216, 216, 255, 255, 402, 402, 404, 404, 415, 415, 422, 422, 546, 546, 550, 550, 553, 553, 556, 556, 563, 563, 582, 582, 880, 880, 888, 888, 890, 890, 893, 893, 906, 906, 931, 931, 1044, 1044, 1100, 1100], "q = (1/2, 0, 0)": [51, 51, 55, 55, 66, 66, 73, 73, 80, 80, 89, 89, 93, 93, 97, 97, 98, 98, 101, 101, 105, 105, 117, 117, 128, 128, 139, 139, 143, 143, 154, 154, 160, 160, 167, 167, 180, 180, 182, 182, 187, 187, 191, 191, 223, 223, 268, 268, 402, 402, 406, 406, 411, 411, 425, 425, 548, 548, 548, 548, 551, 551, 551, 551, 571, 571, 574, 574, 881, 881, 887, 887, 891, 891, 892, 892, 921, 921, 946, 946, 1042, 1042, 1077, 1077], "q = (0, 1/2, 1/2)": [55, 55, 56, 56, 72, 72, 74, 74, 80, 80, 80, 80, 88, 88, 94, 94, 102, 102, 114, 114, 119, 119, 133, 133, 136, 136, 151, 151, 154, 154, 158, 158, 165, 165, 167, 167, 181, 181, 183, 183, 210, 210, 211, 211, 225, 225, 240, 240, 398, 398, 404, 404, 428, 428, 432, 432, 544, 544, 557, 557, 558, 558, 560, 560, 569, 569, 573, 573, 878, 878, 879, 879, 896, 896, 907, 907, 909, 909, 948, 948, 1044, 1044, 1054, 1054], "q = (1/2, 0, 1/2)": [56, 56, 59, 59, 65, 65, 65, 65, 88, 88, 88, 88, 94, 94, 94, 94, 106, 106, 107, 107, 109, 109, 122, 122, 123, 123, 126, 126, 145, 145, 158, 158, 161, 161, 172, 172, 173, 173, 181, 181, 181, 181, 189, 189, 242, 242, 250, 250, 404, 404, 406, 406, 411, 411, 426, 426, 548, 548, 548, 548, 551, 551, 553, 553, 567, 567, 574, 574, 881, 881, 888, 888, 891, 891, 892, 892, 926, 926, 934, 934, 1063, 1063, 1065, 1065], "q = (0, 1/2, 0)": [56, 56, 59, 59, 67, 67, 70, 70, 78, 78, 88, 88, 91, 91, 95, 95, 108, 108, 111, 111, 119, 119, 130, 130, 141, 141, 151, 151, 153, 153, 156, 156, 162, 162, 168, 168, 178, 178, 192, 192, 210, 210, 212, 212, 222, 222, 237, 237, 399, 399, 405, 405, 424, 424, 436, 436, 546, 546, 554, 554, 558, 558, 561, 561, 568, 568, 574, 574, 878, 878, 878, 878, 895, 895, 904, 904, 916, 916, 951, 951, 1038, 1038, 1055, 1055], "q = (1/2, 1/2, 0)": [59, 59, 59, 59, 75, 75, 75, 75, 86, 86, 86, 86, 97, 97, 97, 97, 109, 109, 109, 109, 133, 133, 133, 133, 142, 142, 142, 142, 157, 157, 157, 157, 170, 170, 170, 170, 174, 174, 174, 174, 211, 211, 211, 211, 236, 236, 236, 236, 406, 406, 406, 406, 430, 430, 430, 430, 546, 546, 546, 546, 555, 555, 555, 555, 572, 572, 572, 572, 880, 880, 880, 880, 906, 906, 906, 906, 929, 929, 929, 929, 1047, 1047, 1047, 1047], "q = (1/2, 1/2, 1/2)": [62, 62, 62, 62, 75, 75, 75, 75, 80, 80, 80, 80, 97, 97, 97, 97, 109, 109, 109, 109, 132, 132, 132, 132, 143, 143, 143, 143, 154, 154, 154, 154, 166, 166, 166, 166, 176, 176, 176, 176, 211, 211, 211, 211, 239, 239, 239, 239, 406, 406, 406, 406, 430, 430, 430, 430, 547, 547, 547, 547, 555, 555, 555, 555, 570, 570, 570, 570, 880, 880, 880, 880, 907, 907, 907, 907, 927, 927, 927, 927, 1048, 1048, 1048, 1048]}, "dispersion_cm-1": {"(ζ, 0, 0)": {"ζ = 0": [0, 0, 0, 55, 62, 66, 67, 71, 74, 78, 79, 86, 87, 88, 93, 94, 97, 102, 103, 104, 106, 107, 111, 123, 123, 128, 136, 141, 143, 146, 155, 156, 160, 162, 167, 173, 176, 178, 179, 187, 188, 191, 191, 204, 208, 221, 234, 292, 398, 402, 402, 410, 414, 415, 415, 427, 545, 547, 548, 550, 552, 552, 554, 563, 564, 571, 575, 584, 880, 880, 882, 890, 891, 892, 893, 893, 905, 915, 936, 964, 1040, 1041, 1049, 1110], "ζ = 1/4*": [31, 31, 54, 56, 63, 66, 69, 71, 76, 76, 84, 89, 89, 91, 91, 93, 97, 101, 101, 102, 105, 110, 119, 123, 126, 127, 138, 140, 142, 145, 153, 155, 157, 162, 171, 173, 175, 178, 178, 186, 186, 188, 192, 198, 214, 224, 246, 285, 399, 403, 404, 409, 413, 414, 415, 429, 546, 546, 548, 550, 552, 552, 553, 556, 565, 571, 576, 580, 880, 881, 885, 890, 890, 891, 892, 893, 912, 920, 938, 959, 1041, 1042, 1057, 1100], "ζ = 1/2": [51, 51, 55, 55, 66, 66, 73, 73, 80, 80, 89, 89, 93, 93, 97, 97, 98, 98, 101, 101, 105, 105, 117, 117, 128, 128, 139, 139, 143, 143, 154, 154, 160, 160, 167, 167, 180, 180, 182, 182, 187, 187, 191, 191, 223, 223, 268, 268, 402, 402, 406, 406, 411, 411, 425, 425, 548, 548, 548, 548, 551, 551, 551, 551, 571, 571, 574, 574, 881, 881, 887, 887, 891, 891, 892, 892, 921, 921, 946, 946, 1042, 1042, 1077, 1077]}, "(0, ζ, 0)": {"ζ = 0": [0, 0, 0, 55, 62, 66, 67, 71, 74, 78, 79, 86, 87, 88, 94, 97, 99, 102, 104, 104, 107, 109, 111, 123, 123, 128, 136, 141, 143, 155, 156, 159, 160, 162, 167, 168, 173, 178, 179, 187, 188, 191, 194, 204, 208, 234, 235, 274, 398, 402, 404, 409, 414, 415, 415, 427, 545, 548, 550, 552, 552, 554, 554, 563, 564, 564, 571, 584, 880, 880, 882, 887, 890, 893, 893, 905, 908, 915, 936, 963, 1040, 1041, 1049, 1098], "ζ = 1/4*": [35, 41, 57, 60, 63, 67, 68, 69, 76, 84, 85, 85, 86, 86, 96, 97, 97, 99, 106, 112, 117, 121, 125, 126, 130, 132, 140, 144, 151, 153, 154, 159, 164, 166, 167, 174, 174, 183, 185, 190, 194, 198, 205, 207, 211, 224, 227, 264, 397, 403, 406, 410, 413, 420, 422, 433, 544, 548, 552, 552, 554, 557, 561, 562, 565, 567, 570, 579, 879, 879, 880, 880, 891, 896, 900, 902, 916, 927, 927, 962, 1039, 1042, 1044, 1081], "ζ = 1/2": [56, 56, 59, 59, 67, 67, 70, 70, 78, 78, 88, 88, 91, 91, 95, 95, 108, 108, 111, 111, 119, 119, 130, 130, 141, 141, 151, 151, 153, 153, 156, 156, 162, 162, 168, 168, 178, 178, 192, 192, 210, 210, 212, 212, 222, 222, 237, 237, 399, 399, 405, 405, 424, 424, 436, 436, 546, 546, 554, 554, 558, 558, 561, 561, 568, 568, 574, 574, 878, 878, 878, 878, 895, 895, 904, 904, 916, 916, 951, 951, 1038, 1038, 1055, 1055]}, "(0, 0, ζ)": {"ζ = 0": [0, 0, 0, 55, 62, 66, 69, 71, 74, 78, 79, 86, 87, 88, 93, 97, 102, 103, 104, 104, 104, 107, 111, 123, 123, 128, 136, 141, 146, 149, 155, 160, 161, 167, 168, 173, 176, 178, 179, 187, 188, 191, 194, 199, 204, 234, 235, 268, 398, 402, 402, 409, 414, 415, 415, 428, 545, 547, 550, 552, 552, 554, 554, 555, 563, 571, 573, 584, 880, 880, 887, 889, 890, 891, 893, 893, 905, 908, 925, 936, 1040, 1049, 1098, 1103], "ζ = 1/4*": [19, 23, 38, 48, 59, 67, 71, 72, 72, 80, 83, 87, 88, 89, 94, 96, 100, 102, 103, 104, 106, 106, 113, 117, 123, 124, 138, 141, 145, 148, 159, 162, 162, 165, 171, 171, 176, 179, 180, 181, 187, 188, 197, 199, 207, 227, 243, 264, 400, 402, 402, 408, 414, 415, 417, 426, 546, 547, 550, 551, 552, 554, 555, 556, 563, 566, 578, 584, 880, 880, 887, 889, 890, 891, 893, 893, 905, 907, 927, 935, 1041, 1047, 1099, 1102], "ζ = 1/2": [35, 35, 43, 43, 66, 66, 71, 71, 77, 77, 88, 88, 88, 88, 94, 94, 100, 100, 104, 104, 109, 109, 112, 112, 119, 119, 141, 141, 145, 145, 163, 163, 166, 166, 168, 168, 176, 176, 181, 181, 185, 185, 199, 199, 216, 216, 255, 255, 402, 402, 404, 404, 415, 415, 422, 422, 546, 546, 550, 550, 553, 553, 556, 556, 563, 563, 582, 582, 880, 880, 888, 888, 890, 890, 893, 893, 906, 906, 931, 931, 1044, 1044, 1100, 1100]}}, "density_of_states": {"bin_width_cm-1": 100, "percent_of_modes": [19, 30, 7, 1, 9, 14, 0, 0, 8, 7, 5, 0]}, "mean_frequency_cm-1": 375, "mean_frequency_by_element_cm-1": {"Ba": 100, "P": 599, "O": 434, "N": 520}, "debye_temperature_of_the_mean_frequency_K": 719, "widest_gap_cm-1": 294, "branch_groups": [{"branches": 48, "range_cm-1": [0, 292], "kinetic_energy_percent": {"Ba": 50, "O": 33}}, {"branches": 8, "range_cm-1": [397, 437], "kinetic_energy_percent": {"O": 72, "N": 27}}, {"branches": 12, "range_cm-1": [542, 584], "kinetic_energy_percent": {"O": 52, "N": 24, "P": 24}}, {"branches": 12, "range_cm-1": [878, 964], "kinetic_energy_percent": {"O": 65, "P": 30}}, {"branches": 4, "range_cm-1": [1038, 1110], "kinetic_energy_percent": {"N": 60, "P": 37}}], "zero_point_energy_meV_per_atom": 69.7, "vibrational_free_energy_meV_per_atom": {"50 K": 69, "100 K": 66, "200 K": 52, "298 K": 31, "600 K": -70, "1000 K": -258}, "vibrational_entropy_J_per_K_mol_atoms": {"50 K": 2.8, "100 K": 8.5, "200 K": 17.6, "298 K": 24.4, "600 K": 38.9, "1000 K": 50.9}, "isochoric_heat_capacity_J_per_K_mol_atoms": {"50 K": 5.6, "100 K": 10.7, "200 K": 15.6, "298 K": 18.5, "600 K": 22.5, "1000 K": 24.0}, "isochoric_specific_heat_at_298_K_J_per_g_K": 0.353, "mean_on_site_force_constant_N_per_m": {"Ba": 98, "P": 866, "O": 259, "N": 309}, "rms_displacement_along_one_axis_at_298_K_Å": {"Ba": 0.091, "P": 0.072, "O": 0.113, "N": 0.096}, "rms_displacement_along_one_axis_at_0_K_Å": {"Ba": 0.038, "P": 0.041, "O": 0.065, "N": 0.061}, "rms_displacement_by_axis_at_298_K_Å": {"Ba": {"a": 0.083, "b": 0.094, "c": 0.096}, "P": {"a": 0.07, "b": 0.074, "c": 0.073}, "O": {"a": 0.104, "b": 0.115, "c": 0.118}, "N": {"a": 0.094, "b": 0.111, "c": 0.082}}}, "ground_state": {"method": "r²SCAN", "program": "dft", "energy_above_hull_meV_per_atom": 0, "magnetic_order": "none"}, "notes_on_the_results": {"notes": ["The zone's boundary is listed only where a wave doubles the cell. The softest mode there has 74% of its kinetic energy on Ba and 17% on O, and moves the atoms mostly along b. O moves furthest."]}, "run_times": {"this_property": ["r²SCAN single point (28 atoms, 32 k-points): 25 s on 4 vCPUs (AMD EPYC).", "r²SCAN single point, 109 runs: from 7 s (28 atoms, 32 k-points) to 29 s (56 atoms, 16 k-points) on 16 vCPUs (AMD EPYC), summing to 35 min.", "r²SCAN DFPT permittivity and Born charges with their ground state (28 atoms, 24 k-points, further k-points of its own for the field's response): 24 s on 16 vCPUs (AMD EPYC).", "phonopy, phonon spectrum and thermal properties from given force constants (28 atoms): 4 s on 4 vCPUs (AMD EPYC).", "phonopy, phonon density of states from given force constants (28 atoms): 2 s on 4 vCPUs (AMD EPYC).", "phonopy, phonon dispersion from given force constants (28 atoms): 2 s on 4 vCPUs (AMD EPYC).", "Together these used 9.6 vCPU-hours."]}}